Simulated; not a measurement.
{"formula": "BaIr2Zn", "space_group": "R3m", "property": "relaxed structure and formation energy", "method": {"name": "r²SCAN", "program": "dft", "known_error": "On alloys and other crystals with few anions or none in our tests, it missed measured formation enthalpies by 0.05 eV per atom and volumes by 1.5% on average. Its competing phases and elements may have used any of our builds. Put on one zero, their energies agreed within 0.13 meV per atom in nine of ten, but about one magnetic run in fifty ended in another state."}, "notes": ["A learned potential took the relaxation's first steps, and DFT finished it. No distortion of lower symmetry was looked for, except any that an order of spins or orbitals brings, so the crystal may be unstable against one.", "The values with spin–orbit coupling rest on a further run, with no atom moved and the spins started along c. All the others leave it out.", "The hull is built from a list of measured and predicted phases of these elements, in the same method. Most of those were relaxed by a learned potential and then loosely by DFT, which in a few left the potential's cell as it was.", "In our tests the cohesive energies of 22 transition metals missed by 0.4 eV per atom on average, and a compound carries its elements' errors in proportion.", "The states at the Fermi level are averaged over about 0.1 eV.", "A label such as Ir1 counts that element's sites, in the structure's order.", "The formation energy is relative to bcc Ba, fcc Ir and hcp Zn.", "Our list of phases has no other structure of this formula, so none was compared.", "The magnetic orders were compared without spin–orbit coupling, which is strong on Ir, and can change which is lowest."], "caution": "Some of these results are doubtful; see the notes after them.", "values": {"formation_energy_eV_per_atom": -0.333, "energy_above_hull_meV_per_atom": 28, "cohesive_energy_eV_per_atom": 4.77, "band_gap_eV": 0.0, "states_at_fermi_level_per_eV_per_atom": 0.56, "unenhanced_sommerfeld_coefficient_mJ_per_K2_per_mol_of_atoms": 1.33, "density_g_per_cm3": 10.34, "volume_Å3_per_atom": 23.58, "magnetic_order": "ferromagnetic", "kind_of_order_is_decided_in_this_method": false, "net_moment_μB_per_formula_unit": 0.68, "formation_energy_with_spin_orbit_eV_per_atom": -0.332, "band_gap_with_spin_orbit_eV": 0.0, "states_at_fermi_level_with_spin_orbit_per_eV_per_atom": 0.62, "dimensions_of_bonding": 3, "is_polar": true, "nearest_neighbours_Å": {"Ir–Ir": 2.55, "Ir–Zn": 2.59, "Ba–Zn": 3.09}, "neighbours": {"Ba": "4 Zn (1 at 3.09 and 3 at 3.58 Å) and 10 Ir (1 at 3.13 and 9 at 3.55 to 3.95 Å)", "Ir1": "3 Ir at 2.55 Å, 3 Zn at 2.62 Å and 4 Ba (1 at 3.13 and 3 at 3.55 Å)", "Ir2": "3 Ir at 2.55 Å, 3 Zn at 2.59 Å and 6 Ba (3 at 3.63 and 3 at 3.95 Å)", "Zn": "6 Ir (3 at 2.59 and 3 at 2.62 Å) and 4 Ba (1 at 3.09 and 3 at 3.58 Å)"}, "lowest_mixture_of_other_formulas": [{"formula": "BaIr2", "space_group": "P4_332", "share_of_atoms": 0.607, "formation_energy_eV_per_atom": -0.362, "structure_is_by_analogy": true}, {"formula": "BaIrZn3", "space_group": "Imma", "share_of_atoms": 0.238, "formation_energy_eV_per_atom": -0.393, "structure_is_from": "OQMD"}, {"formula": "Ir4Zn9", "space_group": "I4/mmm", "share_of_atoms": 0.155, "formation_energy_eV_per_atom": -0.305, "structure_is_from": "our own calculations"}], "energy_above_that_mixture_meV_per_atom": 28}, "structure": {"cell": {"a": 4.405, "c": 16.839}, "sites": [["Ba", "3a", 0, 0, 0], ["Ir", "3a", 0, 0, 0.1861], ["Ir", "3a", 0, 0, 0.5129], ["Zn", "3a", 0, 0, 0.8165]], "relaxed_in": "r²SCAN", "before_relaxation": {"source": "a calculated one from the Alexandria database", "space_group": "R3m", "cell": {"a": 4.445, "c": 16.915}, "sites": [["Ba", "3a", 0, 0, 0], ["Ir", "3a", 0, 0, 0.188], ["Ir", "3a", 0, 0, 0.5142], ["Zn", "3a", 0, 0, 0.8161]]}}, "notes_on_the_results": {"notes": ["The relaxed crystal is itself among the listed phases, one from Alexandria.", "The magnetic order is undecided, since the lowest states are too close to rank with confidence. DFT often gives a metal weak moments that the real one lacks, so this one's may not be real."]}, "run_times": {"relaxation_and_ground_state": ["The learned potential PET-MAD, first guess at the structure, which DFT may not use (4 atoms): 13 s on 4 vCPUs (Intel Xeon).", "r²SCAN single point, 8 runs: from 5 s (4 atoms, 108 k-points, spin-polarised) to 2.8 min (8 atoms, 1,352 k-points, spin-polarised) on 4 vCPUs, summing to 4.7 min.", "r²SCAN single point, 3 runs (spin-polarised, light settings): from 9 s to 16 s (both of those: 8 atoms, 256 k-points) on 16 vCPUs (AMD EPYC), summing to 37 s.", "r²SCAN relaxation (4 atoms, 500 k-points, spin-polarised, 6 steps): 22 s on 4 vCPUs (Intel Xeon 6975P-C).", "r²SCAN relaxation (4 atoms, 2,560 k-points, spin-polarised, 5 steps): 5 s on one H100 GPU.", "r²SCAN relaxation, 2 runs (spin-polarised): 36 s (8 atoms, 1,352 k-points, 4 steps) and 44 s (4 atoms, 2,704 k-points, 5 steps) on 16 vCPUs (Intel Xeon).", "r²SCAN single point, 2 runs (spin-polarised, light settings): 20 s (4 atoms, 320 k-points) and 71 s (8 atoms, 256 k-points) on 4 vCPUs (Intel Xeon 6975P-C).", "r²SCAN single point with band energies (4 atoms, 2,704 k-points, bands at 264 k-points, spin-polarised): 58 s on 4 vCPUs (Intel Xeon 6975P-C).", "r²SCAN single point with density of states (4 atoms, 1,568 k-points, spin-polarised): 30 s on 4 vCPUs (AMD EPYC 9R45).", "r²SCAN+SOC single point with density of states (4 atoms, 1,568 k-points): 5.0 min on 4 vCPUs (Intel Xeon 6975P-C).", "Together these used 84 vCPU-minutes and 5 s of an H100."]}}